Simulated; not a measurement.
{"formula": "Mg7Si4O14(OH)2", "space_group": "C2", "property": "the elastic constants, and the bulk, shear and Young's moduli", "method": {"name": "small strains, starting from the crystal as relaxed in PBEsol", "program": "our DFT code", "run_in": "PBEsol", "as_run": ["Our DFT code strained the relaxed crystal, in PBEsol."], "by_quantity": ["elastic constant C₁₁, elastic constant C₁₂, elastic constant C₁₃, elastic constant C₃₃, elastic constant C₄₄, elastic constant C₆₆: PBEsol; in the model cell's axes, which needn't be the real crystal's"], "in_general": "The cell is strained slightly along each independent direction, its atoms are relaxed, and the elastic constants are read from the stresses, in the ground state's own method and magnetic order. The moduli are Hill's means for a dense polycrystal at 0 K. They say how a perfect crystal gives at first, and nothing of when it yields or breaks. Our DFT code, VASP or ABINIT gives the forces and stresses, and our own scripts fit the constants to them. Outside our DFT code they also relax the atoms, and they correct VASP's stress for its cutoff.", "caveats": ["Real hydrous wadsleyite has its Mg vacancies mostly on one site, at random, with H on the O beside them. This is an ordered model of it."]}, "notes": ["Our DFT code strained the relaxed crystal, in PBEsol."], "structure": {"cell": {"a": 10.222, "b": 11.621, "c": 5.677, "beta": 126.56}, "sites": [["Mg", "2a", 0, 0, 0], ["Mg", "2a", 0, 0.2673, 0], ["Mg", "2b", 0, -0.0089, 0.5], ["Mg", "4c", 0.2213, 0.6331, 0.9803], ["Mg", "4c", 0.2273, 0.377, -0.0531], ["H", "4c", 0.0706, 0.1686, 0.4169], ["Si", "4c", 0.1373, 0.5042, 0.3812], ["Si", "4c", 0.1343, 0.7601, 0.3896], ["O", "4c", 0.0108, 0.3988, 0.2519], ["O", "4c", 0.0035, 0.8678, 0.2513], ["O", "4c", 0.0172, 0.1283, 0.766], ["O", "4c", 0.0341, 0.6318, 0.2862], ["O", "4c", 0.2493, 0.5058, 0.2587], ["O", "4c", 0.2516, 0.5082, 0.7444], ["O", "4c", 0.2442, 0.7524, 0.2696], ["O", "4c", 0.2475, 0.7588, 0.7517]], "relaxed_in": "PBEsol", "starting_structure": "a guess, made by putting two H in place of one Mg in eight in wadsleyite from the Crystallography Open Database"}, "values": {"bulk_modulus_in_GPa": 139, "shear_modulus_in_GPa": 88, "Young's_modulus_in_GPa": 219}, "notes_on_the_results": {"notes": ["Elastic constants in GPa (atoms relaxed under strains of about 1%, x along a and y in the plane of a and b): C₁₁ = 250, C₁₂ = 66.0, C₁₃ = 87.3, C₂₂ = 282, C₂₃ = 73.1, C₃₃ = 271, C₄₄ = 85.5, C₅₅ = 88.7, C₆₆ = 80.1, C₁₅ = −20.3, C₂₅ = 11.6, C₃₅ = −12.5, C₄₆ = 1.4.", "A polycrystal, by Hill's mean: bulk modulus 139 GPa, shear modulus 88.4 GPa, Young's modulus 219 GPa, Poisson's ratio 0.24."]}, "run_times": {"this_calculation": ["Our DFT code, PBEsol relaxation in a fixed cell for the elastic constants, 9 runs (29 atoms, 72 k-points): from 13 s (4 steps) to 67 s (5 steps) on 16 vCPUs, summing to 3.5 min."]}}